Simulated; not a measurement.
{"formula": "CaAl2Si3O10", "space_group": "Cc", "property": "band gap", "method": {"name": "HSE06, without phonons or spin–orbit coupling, but for the values that name the coupling", "program": "dft"}, "notes": ["Coordinates of k are in the reciprocal axes of the conventional cell."], "structure": {"cell": {"a": 6.537, "b": 16.21, "c": 8.981, "beta": 106.39}, "sites": [["Ca", "4a", 0, 0.1147, 0], ["Al", "4a", 0.0192, 0.4001, 0.3693], ["Al", "4a", 0.371, 0.151, 0.4375], ["Si", "4a", 0.0735, 0.1129, 0.6615], ["Si", "4a", 0.191, 0.4884, 0.1134], ["Si", "4a", 0.1971, 0.2657, 0.1932], ["O", "4a", 0.028, 0.4359, 0.981], ["O", "4a", 0.0323, 0.2621, 0.0202], ["O", "4a", 0.1007, 0.3037, 0.3236], ["O", "4a", 0.1616, 0.4146, 0.5656], ["O", "4a", 0.1775, 0.1408, 0.5326], ["O", "4a", 0.1761, 0.463, 0.2827], ["O", "4a", 0.2411, 0.0949, 0.8323], ["O", "4a", 0.2567, 0.1691, 0.2361], ["O", "4a", 0.4097, 0.3203, 0.1995], ["O", "4a", 0.4429, 0.4744, 0.1106]], "relaxed_in": "r²SCAN", "starting_structure": "a calculated one from the Open Quantum Materials Database"}, "values": {"band_gap_eV": 6.49, "gap_type": "indirect, but nearly direct", "valence_top_at": "zone-boundary point k = (0.5, 0.5, 0)", "conduction_bottom_at": "Γ", "least_direct_gap_eV": 6.51, "least_direct_gap_at": "Γ", "band_gap_with_spin_orbit_eV": 6.49}, "ground_state": {"method": "r²SCAN", "program": "dft", "energy_above_hull_meV_per_atom": 83, "band_gap_eV": 5.38, "magnetic_order": "none"}, "notes_on_the_results": {"notes": ["Spin–orbit coupling doesn't change the gap in r²SCAN on this structure, and so is taken not to change HSE06's."], "on_the_method": {"known_error": "In our tests on 19 crystals other than halides to which it gave over 6 eV, HSE06 missed the measured gap, mostly an edge of absorption, by 0.65 eV on average, and was usually too narrow."}}, "run_times": {"this_property": ["HSE06 single point with band energies (32 atoms, 12 k-points, bands at 4 k-points): 30 s on 16 vCPUs (AMD EPYC).", "r²SCAN+SOC single point with band energies (32 atoms, 24 k-points, with a search for the band edges over many further k-points): 1.7 min on 16 vCPUs (AMD EPYC).", "Together these used 35 vCPU-minutes.", "Of these, the runs added for a study of the band edges with spin–orbit coupling (methods run: r²SCAN+SOC) used 27 vCPU-minutes.", "A calculation may also rest on runs that weren't added for it."]}}